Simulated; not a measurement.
{"formula": "Tl4CaBr6", "space_group": "R-3c", "property": "Bader charges", "method": {"name": "r²SCAN+rVV10, with Bader's analysis of the density", "program": "our DFT code", "known_error": "In our tests on over 100 crystals, our DFT code's and VASP's mean charges of an element differed by 0.01 e in the median, and by about 0.3 e at most, in perchlorates, where our DFT code's match a calculation with all the electrons."}, "notes": ["A Bader charge is not an oxidation state: in a salt it's usually smaller, and in an alloy it also counts how the atoms share the space.", "Our own script averages the atoms' charges, and gives any maximum of the density on a bond between two like atoms of a non-metal or metalloid to those atoms.", "The values leave out spin–orbit coupling.", "The remaining notes are on the crystal's structure and ground state.", "Without spin–orbit coupling, the gap in r²SCAN+rVV10 of a halide of Tl or Pb is typically about 10% too narrow.", "With spin–orbit coupling a gap in r²SCAN+rVV10 is usually too narrow, so it needn't be nearer the real one than the gap without."], "values": {"mean_charges_e": {"Tl": 0.69, "Ca": 1.54, "Br": -0.72}, "mean_basin_volumes_Å3": {"Tl": 32.4, "Ca": 13.3, "Br": 37.3}}, "structure": {"cell": {"a": 12.717, "c": 15.834}, "sites": [["Tl", "6a", 0, 0, 0.25], ["Tl", "18e", 0.3805, 0, 0.25], ["Ca", "6b", 0, 0, 0], ["Br", "36f", 0.0341, 0.1989, 0.3949]], "relaxed_in": "r²SCAN+rVV10", "starting_structure": "a calculated one from the Alexandria database"}, "ground_state": {"method": "r²SCAN+rVV10", "program": "our DFT code", "energy_above_hull_meV_per_atom": 22, "magnetic_order": "none"}, "run_times": {"this_property": ["Our DFT code, r²SCAN+rVV10 single point with Bader charges (22 atoms, 54 k-points): 17 s on 16 vCPUs (Intel Xeon)."]}}